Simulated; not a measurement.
{"formula": "MnCO3", "space_group": "P2/c", "property": "electric field gradients and quadrupole couplings", "method": {"name": "r²SCAN+U (U = 1.7 eV on Mn)", "program": "dft", "known_error": "In our tests on 74 crystals, none a known magnet or with a U, 83 quadrupole couplings lay typically 10% from the measured ones, but small ones can be far off, and in four salts with nearly degenerate d orbitals Fe's Mössbauer splittings were mostly 1.6 to 3 times too large."}, "notes": ["The gradients are for atoms at rest. Vzz is the tensor's principal value of largest size. A coupling is the size of eQVzz/h, for the isotope's tabulated quadrupole moment Q (Stone, IAEA, INDC(NDS)-0833, 2021). A site's number counts its element's sites in the structure's order.", "The gradients are those of the magnetic state, whose order, uneven filling of the orbitals or slight distortion can give a site a gradient or an asymmetry that the structure's symmetry forbids. Where it makes a site's atoms differ, the largest is given. An NQR line leaves out the hyperfine field of that order, which would split it.", "The remaining notes are on the crystal's structure and ground state.", "A real form can lie above another if it is made at high pressure or temperature. DFT can also misrank two forms, as r²SCAN puts rutile above anatase, and hcp Co above bcc.", "In our tests on oxides of divalent Mn or Ni, the gap in r²SCAN with a U was mostly too narrow, by up to 1.8 eV.", "r²SCAN+U can choose the wrong magnetic order, or give one to a crystal that really has none."], "caution": "Some of these results are doubtful; see the notes after them.", "structure": {"cell": {"a": 3.81, "b": 4.796, "c": 6.105, "beta": 106.09}, "sites": [["Mn", "2e", 0, 0.1864, 0.25], ["C", "2f", 0.5, 0.6859, 0.25], ["O", "2f", 0.5, 0.4174, 0.25], ["O", "4g", 0.2365, 0.1789, 0.6158]], "relaxed_in": "r²SCAN+U (U = 1.7 eV on Mn)", "starting_structure": "a calculated one from the Materials Project"}, "values": {"sites": {"Mn": {"Vzz_1e21_V_per_m2": 2.38, "asymmetry": 0.86, "Vzz_axis": "along b", "isotope": "55Mn", "quadrupole_coupling_size_MHz": 19.0, "highest_NQR_line_MHz": 5.15}, "C": {"Vzz_1e21_V_per_m2": 2.93, "asymmetry": 0.03}, "O1": {"Vzz_1e21_V_per_m2": 12.0, "asymmetry": 0.99, "isotope": "17O", "quadrupole_coupling_size_MHz": 7.42, "highest_NQR_line_MHz": 1.97}, "O2": {"Vzz_1e21_V_per_m2": 12.2, "asymmetry": 0.92, "isotope": "17O", "quadrupole_coupling_size_MHz": 7.55, "highest_NQR_line_MHz": 2.02}}}, "ground_state": {"method": "r²SCAN+U", "program": "dft", "energy_above_hull_meV_per_atom": 35, "magnetic_order": "antiferromagnetic"}, "notes_on_the_results": {"notes": ["By Löwdin's projections, Mn's d orbitals hold 5.19 electrons, and dxy + dx²−y² − (dxz + dyz)/2 − dz² is +0.01, with z along the axis of Vzz. These counts move charge from anions to cations, so they compare only between sites with like neighbours, and to about 0.03 electron. A positive imbalance makes Vzz more positive, but uneven p orbitals, which aren't counted, often outweigh it.", "Where the asymmetry is near 1, Vzz's sign and axis say little.", "The remaining notes are on the crystal's structure and ground state.", "The crystal's relaxation began in space group P-1 with 10 atoms in the primitive cell, and ended within 0.03 Å of the higher symmetry of space group P2/c.", "The crystal lies 35 meV per atom above another structure of this formula, a measured one (COD 2101387) in space group R-3c."]}, "run_times": {"this_property": ["r²SCAN+U single point with electric field gradients (20 atoms, 160 k-points, spin-polarised): 15 s on 16 vCPUs (AMD EPYC).", "r²SCAN+U single point (20 atoms, 160 k-points, spin-polarised): 23 s on 16 vCPUs (AMD EPYC).", "Together these used 10 vCPU-minutes."]}}